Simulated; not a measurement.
{"formula": "ZrTiSnC", "space_group": "P6_3mc", "property": "optical response and colour of a metal", "method": {"name": "r²SCAN", "program": "dft", "known_error": "In our tests on 21 metals, its reflectance near 633 nm missed the measured one by 4 percentage points in the median, but by 19 to 28 in copper, TiN and AuAl₂, and in an earlier test by 38 in VN."}, "notes": ["The spectrum is that of independent particles, without local fields or spin–orbit coupling. The free electrons' damping isn't calculated, but taken as 0.1 eV. The transitions between bands are smeared by 0.1 eV, and their lifetimes, which would smooth peaks and dips, are left out.", "A reflectance is a flat surface's at normal incidence, and the colour is that of its mirror reflection in daylight. They and ε are means over polarisations. The film is free-standing and has that mean ε, and the sunlight is AM1.5G. The sphere is far smaller than the wavelength, and a value for a range is a mean over photon energy.", "The lowest plasmon is taken as the first energy at which ε₁ rises through zero with an ε₂ under 2, or under 5 if that zero is sharp. The strongest peak of energy loss can lie far higher. Over 8 eV ε₁ often grazes zero, so the plasmon can be many eV wide, and another zero could have counted. Its energy hasn't been tested against measurement."], "values": {"unscreened_plasma_energy_of_free_electrons_eV": 4.68, "least_unscreened_plasma_energy_over_polarisations_eV": 3.35, "polarisation_of_plasmon_and_onset": "across c", "lowest_plasmon_eV": 16.11, "interband_onset_eV": null, "reflectance_percent": {"450 nm": 49, "550 nm": 47, "633 nm": 48, "650 nm": 48}, "permittivity_at_633_nm": {"ε1": 5.3, "ε2": 18}, "interband_ε2": {"0.5 eV": 27, "0.75 eV": 38, "1 eV": 23, "1.25 eV": 17, "1.5 eV": 17, "2 eV": 18, "3 eV": 15, "5 eV": 11}, "colour_CIELAB": {"L*": 75, "a*": 1, "b*": -1, "C*": 2}, "sunlight_absorbed_by_an_opaque_piece_percent": 47, "daylight_through_a_10_nm_film_percent": 26, "width_of_hyperbolic_range_eV": 0.0, "absorption_of_a_small_sphere_in_water_um2_per_um3": {"400 to 700 nm": 13, "700 to 1350 nm": 6.7}, "mean_interband_ε2_from_800_to_2500_nm": 25}, "structure": {"cell": {"a": 3.27, "c": 14.239}, "sites": [["Zr", "2b", "1/3", "2/3", 0], ["Ti", "2b", "1/3", "2/3", 0.3339], ["Sn", "2b", "1/3", "2/3", 0.6733], ["C", "2a", 0, 0, 0.4083]], "relaxed_in": "r²SCAN", "starting_structure": "a calculated one from the Open Quantum Materials Database"}, "ground_state": {"method": "r²SCAN", "program": "dft", "energy_above_hull_meV_per_atom": 31, "magnetic_order": "none"}, "notes_on_the_results": {"notes": ["The free electrons' plasma energy is 4.68 eV (5.2 across c and 3.4 along c). The plasmon is given for light polarised across c, where the crystal conducts best. That polarisation's ε₁ first rises through zero at 1.35 eV, but with an ε₂ of 18 that is too damped to count as a plasmon. The lowest zero that is sharp, or has little loss, is the plasmon at 16.11 eV.", "Up to 8 eV, the mean ε₂ of the transitions between bands has local peaks of 38 at 0.7 eV and 15 at 4.6 eV. For light polarised across c, the ε₂ of the transitions between bands is already over 1 at 0.3 eV, the lowest energy that is looked at, so no onset is given. A clear window, in which it stays under 1 just above the plasmon, is looked for only where the plasmon lies under 5 eV.", "At 633 nm, depending on the polarisation, it reflects 51% across c and 43% along c, a contrast of 8 points.", "The absorption of a small sphere of it in water has no strong, clear peak between 0.5 and 5 eV, but rises to 50 μm² per μm³ by 5 eV. The sphere's plasmon needs ε₁ near −3.5 and a small ε₂.", "From 4.24 eV to 4.74 eV, ε₁ is negative for one polarisation and positive for another, and that is the widest of several such stretches. But to count as hyperbolic it has to be larger in size than ε₂ in both, and no such range is 0.05 eV wide. Within that stretch it comes nearest at 4.61 eV, where ε is −3.2 + 13i across c and 4.8 + 20i along c."]}, "run_times": {"this_property": ["r²SCAN single point with independent-particle optics (8 atoms, 507 k-points, 104 bands, k·p interpolation between the k-points): 65 s on 4 vCPUs (AMD EPYC)."]}}